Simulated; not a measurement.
{"formula": "AgZnInTe3", "space_group": "Cm", "property": "a calculation that gave no result", "of": {"calculation": "a switching path"}, "method": {"name": "a switching path, for the crystal as relaxed in r²SCAN+rVV10", "program": "The DFT code for the ground state"}, "notes": ["The remaining notes are on the crystal's structure and ground state.", "r²SCAN+rVV10 puts Cu's and Ag's filled d levels too high, so such a compound's gap is typically 0.6 to 1.1 eV too narrow, and can close.", "With spin–orbit coupling a gap in r²SCAN+rVV10 is usually too narrow, so it needn't be nearer the real one than the gap without."], "structure": {"cell": {"a": 14.823, "b": 4.45, "c": 6.367, "beta": 115.52}, "sites": [["Ag", "2a", 0, 0, 0], ["Zn", "2a", 0.3389, 0, 0.3382], ["In", "2a", 0.6688, 0, 0.6552], ["Te", "2a", 0.1746, 0, 0.9364], ["Te", "2a", 0.4945, 0, 0.2489], ["Te", "2a", 0.8377, 0, 0.5656]], "relaxed_in": "r²SCAN+rVV10", "starting_structure": "a calculated one, made by putting other elements into a structure from the Materials Project or the Crystallography Open Database and relaxing it with the learned potential PET-OMat"}, "ground_state": {"method": "r²SCAN+rVV10", "program": "dft", "energy_above_hull_meV_per_atom": 14, "magnetic_order": "none"}, "notes_on_the_results": {"notes": ["The polarisation would be the change from a reference, a non-polar structure halfway to the reversed crystal, and each one that DFT was given couldn't be relaxed, or changed too far as it relaxed. The search found only far references, which take a large shear, or a shift of over 1.2 Å for some atom or 0.56 Å as a root mean square. A real crystal may well not switch by so long a route. Of three far references that were found, DFT was given only the nearest two."]}, "run_times": {"this_calculation": ["The learned potential PET-OMat, screening of polarisation-switching paths (6 atoms, 3 paths): 18 s on 4 vCPUs (AMD EPYC).", "r²SCAN+rVV10 relaxation, 5 runs (6 atoms): from 15 s (245 k-points, 9 steps) to 63 s (112 k-points, 29 steps) on 16 vCPUs, summing to 3.1 min.", "r²SCAN+rVV10 single point (6 atoms, 560 k-points): 38 s on 16 vCPUs (Intel Xeon).", "Together these used 61 vCPU-minutes."]}}